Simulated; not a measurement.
{"formula": "C6H22N4OS3Sn", "space_group": "P-1", "property": "Bader charges", "method": {"name": "r²SCAN+rVV10, with Bader's analysis of the density", "program": "our DFT code", "known_error": "In our tests on over 100 crystals, our DFT code's and VASP's mean charges of an element differed by 0.01 e in the median, and by about 0.3 e at most, in perchlorates, where our DFT code's match a calculation with all the electrons."}, "notes": ["Sites are numbered by element in the order of the structure's list, and are given only where an element's atoms differ by 0.05 e or more.", "A Bader charge is not an oxidation state: in a salt it's usually smaller, and in an alloy it also counts how the atoms share the space.", "Our own script averages the atoms' charges, and gives any maximum of the density on a bond between two like atoms of a non-metal or metalloid to those atoms.", "The values leave out spin–orbit coupling.", "The remaining notes are on the crystal's structure and ground state.", "In a crystal of molecules, the gap in r²SCAN+rVV10 was typically 35 to 45% narrower than by G₀W₀ in our tests."], "values": {"mean_charges_e": {"N": -1.14, "H": 0.24, "Sn": 1.57, "C": 0.33, "O": -1.23, "S": -1.0}, "charges_of_unlike_sites_e": {"N1": -1.15, "N2": -1.16, "N3": -1.09, "N4": -1.13, "H1": 0.47, "H2": 0.47, "H3": 0.46, "H4": 0.03, "H5": 0.05, "H6": 0.46, "H7": 0.47, "H8": 0.09, "H9": 0.07, "H10": 0.02, "H11": 0.51, "H12": 0.04, "H13": 0.05, "H14": 0.03, "H15": 0.58, "H16": 0.03, "H17": 0.39, "H18": -0.01, "H19": 0.58, "H20": 0.38, "H21": 0.04, "H22": -0.01, "C1": 0.29, "C2": 0.29, "C3": 0.36, "C4": 0.35, "C5": 0.35, "C6": 0.35, "S1": -1.03, "S2": -1.0, "S3": -0.97}, "mean_basin_volumes_Å3": {"N": 12.8, "H": 4.9, "Sn": 18.0, "C": 7.6, "O": 22.1, "S": 34.5}}, "structure": {"cell": {"a": 7.637, "b": 9.603, "c": 10.702, "alpha": 90.39, "beta": 75.17, "gamma": 68.94}, "sites": [["N", "2i", 0.0072, 0.0379, 0.2029], ["N", "2i", 0.1085, 0.4642, 0.1786], ["N", "2i", 0.2031, 0.6416, 0.6902], ["N", "2i", 0.4134, 0.5668, 0.1503], ["H", "2i", 0.0076, 0.1212, 0.1417], ["H", "2i", 0.0011, 0.949, 0.1498], ["H", "2i", 0.0168, 0.5595, 0.1491], ["H", "2i", 0.0388, 0.7862, 0.5826], ["H", "2i", 0.0618, 0.5599, 0.3653], ["H", "2i", 0.1102, 0.3717, 0.1287], ["H", "2i", 0.1377, -0.0009, 0.2291], ["H", "2i", 0.1445, 0.3613, 0.3476], ["H", "2i", 0.1414, 0.9981, 0.6141], ["H", "2i", 0.2155, 0.5056, 0.5276], ["H", "2i", 0.2465, 0.4748, 0.1538], ["H", "2i", 0.253, 0.4135, 0.6639], ["H", "2i", 0.2929, 0.8942, 0.7073], ["H", "2i", 0.2928, 0.7385, 0.5183], ["H", "2i", 0.3424, 0.1065, 0.4325], ["H", "2i", 0.3063, 0.6018, 0.9177], ["H", "2i", 0.3469, 0.6565, 0.2205], ["H", "2i", 0.3083, 0.4375, 0.8424], ["H", "2i", 0.3892, 0.1719, 0.5463], ["H", "2i", 0.4222, 0.6158, 0.0661], ["H", "2i", 0.4512, 0.6744, 0.7155], ["H", "2i", 0.5035, 0.5007, 0.6296], ["Sn", "2i", 0.41, 0.0975, 0.8859], ["C", "2i", 0.0456, 0.4637, 0.3216], ["C", "2i", 0.1609, 0.9091, 0.6782], ["C", "2i", 0.1662, 0.5188, 0.6343], ["C", "2i", 0.1744, 0.7656, 0.6096], ["C", "2i", 0.3974, 0.5839, 0.7112], ["C", "2i", 0.3891, 0.5127, 0.8376], ["O", "2i", 0.3093, 0.2, 0.486], ["S", "2i", 0.0702, 0.2284, 0.9419], ["S", "2i", 0.3906, 0.8898, 0.3169], ["S", "2i", 0.4671, 0.8386, 0.9384]], "relaxed_in": "r²SCAN+rVV10", "starting_structure": "a measured one from the Crystallography Open Database"}, "ground_state": {"method": "r²SCAN+rVV10", "program": "our DFT code", "energy_above_hull_meV_per_atom": 76, "magnetic_order": "none"}, "run_times": {"this_property": ["Our DFT code, r²SCAN+rVV10 single point with Bader charges (74 atoms, 60 k-points): 62 s on 16 vCPUs (Intel Xeon)."]}}